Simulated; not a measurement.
{"series": "on amorphous Ta₂O₅ with 4.7 OH per nm²: AlMe₂Cl monomer loses one Me after another, the first as it arrives from the gas", "what_changes": "the number of ligands already lost", "about": "These values are gathered from the members' own records, and the series may have further members that aren't given here. A pair of members is compared in the methods that have both. The methods disagree on it if two put it in opposite orders, each by more than any stated margin, and it's otherwise too close to tell if one is within that margin. Signs are counted likewise. A percentage is null where the mean size is within the margin. Agreement between methods doesn't show that they're right.", "quantities": [{"quantity": "the barrier from the lowest earlier minimum on the surface to the saddle, in eV", "methods_and_checks": ["Plane-wave PAW DFT on slabs in the DFT code, with no zero-point terms. A learned potential proposed the structures, r²SCAN+rVV10 converged them, and any other method is a single point on those. This sort of step missed our check against measurements. Against 4 measured apparent activation energies, of silanes with silica's OH and of water with Al–CH₃, with zero-point terms added, r²SCAN+rVV10 was off by 0.27 eV on average (31% of their mean size), and too low in 2. On the same structures the error was 0.26 eV (30%) in HSE06-D3(BJ), 0.28 eV (33%) in rev-vdW-DF2, 0.48 eV (56%) in RPBE. Of 5 differences over 0.3 eV between those cases, r²SCAN+rVV10 had the right sign in 3, and was off by 0.45 eV (55%) on average. One reference was measured in supercritical CO₂, and one is our slope through two measured rates. No barrier of a metal precursor, or on a nitride, was checked. As a rough test of energies, one molecule's ligand exchanges in r²SCAN+rVV10 released this share of a whole cycle's measured heat, which includes the film's condensation: 72% for Al₂O₃. RPBE has no dispersion term, so can put a state that dispersion binds, as it does a large adsorbed molecule, far too high. The methods' agreement is therefore also counted without it."], "members": [{"member": "0", "note": "Its own record lists a doubt. It lies at whichever site of one amorphous patch its own search chose, so a difference from another member can be that of their sites.", "r²SCAN+rVV10": 0.64, "HSE06-D3(BJ)": 0.74, "rev-vdW-DF2": 0.62, "RPBE": 0.71, "ωB97M-V": 0.83}, {"member": "1", "note": "It lies at whichever site of one amorphous patch its own search chose, so a difference from another member can be that of their sites.", "r²SCAN+rVV10": 0.74, "HSE06-D3(BJ)": 0.8, "rev-vdW-DF2": 0.75, "RPBE": 0.96, "ωB97M-V": 0.93}], "agreement": {"margin": 0.03, "all methods but RPBE": {"on_each_member's_sign": {"agree": 2, "disagree": 0}, "on_each_pair's_order": {"agree": 1, "disagree": 0}}, "all methods": {"on_each_member's_sign": {"agree": 2, "disagree": 0}, "on_each_pair's_order": {"agree": 1, "disagree": 0}}, "HSE06-D3(BJ) against r²SCAN+rVV10": {"on_each_member's_sign": {"agree": 2, "disagree": 0}, "on_each_pair's_order": {"agree": 1, "disagree": 0}, "mean_difference": 0.08, "mean_absolute_difference_as_percent_of_the_mean_size": 11.6, "mean_absolute_difference_in_changes_between_members_as_percent_of_their_mean_size": 40.0}, "rev-vdW-DF2 against r²SCAN+rVV10": {"on_each_member's_sign": {"agree": 2, "disagree": 0}, "on_each_pair's_order": {"agree": 1, "disagree": 0}, "mean_difference": -0.005, "mean_absolute_difference_as_percent_of_the_mean_size": 2.2, "mean_absolute_difference_in_changes_between_members_as_percent_of_their_mean_size": 30.0}, "ωB97M-V against r²SCAN+rVV10": {"on_each_member's_sign": {"agree": 2, "disagree": 0}, "on_each_pair's_order": {"agree": 1, "disagree": 0}, "mean_difference": 0.19, "mean_absolute_difference_as_percent_of_the_mean_size": 27.5, "mean_absolute_difference_in_changes_between_members_as_percent_of_their_mean_size": 0.0}, "RPBE against r²SCAN+rVV10": {"on_each_member's_sign": {"agree": 2, "disagree": 0}, "on_each_pair's_order": {"agree": 1, "disagree": 0}, "mean_difference": 0.145, "mean_absolute_difference_as_percent_of_the_mean_size": 21.0, "mean_absolute_difference_in_changes_between_members_as_percent_of_their_mean_size": 150.0}}}, {"quantity": "the largest rise on the whole way from the reactants to the products, any desorption included, in eV", "methods_and_checks": ["Plane-wave PAW DFT on slabs in the DFT code, with no zero-point terms. A learned potential proposed the structures, r²SCAN+rVV10 converged them, and any other method is a single point on those. This sort of step missed our check against measurements. Against 4 measured apparent activation energies, of silanes with silica's OH and of water with Al–CH₃, with zero-point terms added, r²SCAN+rVV10 was off by 0.27 eV on average (31% of their mean size), and too low in 2. On the same structures the error was 0.26 eV (30%) in HSE06-D3(BJ), 0.28 eV (33%) in rev-vdW-DF2, 0.48 eV (56%) in RPBE. Of 5 differences over 0.3 eV between those cases, r²SCAN+rVV10 had the right sign in 3, and was off by 0.45 eV (55%) on average. One reference was measured in supercritical CO₂, and one is our slope through two measured rates. No barrier of a metal precursor, or on a nitride, was checked. As a rough test of energies, one molecule's ligand exchanges in r²SCAN+rVV10 released this share of a whole cycle's measured heat, which includes the film's condensation: 72% for Al₂O₃. RPBE has no dispersion term, so can put a state that dispersion binds, as it does a large adsorbed molecule, far too high. The methods' agreement is therefore also counted without it."], "members": [{"member": "0", "note": "Its own record lists a doubt. It lies at whichever site of one amorphous patch its own search chose, so a difference from another member can be that of their sites.", "r²SCAN+rVV10": 0.64, "HSE06-D3(BJ)": 0.74, "rev-vdW-DF2": 0.62, "RPBE": 0.71, "ωB97M-V": 0.83}, {"member": "1", "note": "It lies at whichever site of one amorphous patch its own search chose, so a difference from another member can be that of their sites.", "r²SCAN+rVV10": 0.74, "HSE06-D3(BJ)": 0.8, "rev-vdW-DF2": 0.75, "RPBE": 0.96, "ωB97M-V": 0.93}], "agreement": {"margin": 0.03, "all methods but RPBE": {"on_each_member's_sign": {"agree": 2, "disagree": 0}, "on_each_pair's_order": {"agree": 1, "disagree": 0}}, "all methods": {"on_each_member's_sign": {"agree": 2, "disagree": 0}, "on_each_pair's_order": {"agree": 1, "disagree": 0}}, "HSE06-D3(BJ) against r²SCAN+rVV10": {"on_each_member's_sign": {"agree": 2, "disagree": 0}, "on_each_pair's_order": {"agree": 1, "disagree": 0}, "mean_difference": 0.08, "mean_absolute_difference_as_percent_of_the_mean_size": 11.6, "mean_absolute_difference_in_changes_between_members_as_percent_of_their_mean_size": 40.0}, "rev-vdW-DF2 against r²SCAN+rVV10": {"on_each_member's_sign": {"agree": 2, "disagree": 0}, "on_each_pair's_order": {"agree": 1, "disagree": 0}, "mean_difference": -0.005, "mean_absolute_difference_as_percent_of_the_mean_size": 2.2, "mean_absolute_difference_in_changes_between_members_as_percent_of_their_mean_size": 30.0}, "ωB97M-V against r²SCAN+rVV10": {"on_each_member's_sign": {"agree": 2, "disagree": 0}, "on_each_pair's_order": {"agree": 1, "disagree": 0}, "mean_difference": 0.19, "mean_absolute_difference_as_percent_of_the_mean_size": 27.5, "mean_absolute_difference_in_changes_between_members_as_percent_of_their_mean_size": 0.0}, "RPBE against r²SCAN+rVV10": {"on_each_member's_sign": {"agree": 2, "disagree": 0}, "on_each_pair's_order": {"agree": 1, "disagree": 0}, "mean_difference": 0.145, "mean_absolute_difference_as_percent_of_the_mean_size": 21.0, "mean_absolute_difference_in_changes_between_members_as_percent_of_their_mean_size": 150.0}}}, {"quantity": "the reaction energy, in eV", "methods_and_checks": ["Plane-wave PAW DFT on slabs in the DFT code, with no zero-point terms. A learned potential proposed the structures, r²SCAN+rVV10 converged them, and any other method is a single point on those. This sort of step missed our check against measurements. Against 4 measured apparent activation energies, of silanes with silica's OH and of water with Al–CH₃, with zero-point terms added, r²SCAN+rVV10 was off by 0.27 eV on average (31% of their mean size), and too low in 2. On the same structures the error was 0.26 eV (30%) in HSE06-D3(BJ), 0.28 eV (33%) in rev-vdW-DF2, 0.48 eV (56%) in RPBE. Of 5 differences over 0.3 eV between those cases, r²SCAN+rVV10 had the right sign in 3, and was off by 0.45 eV (55%) on average. One reference was measured in supercritical CO₂, and one is our slope through two measured rates. No barrier of a metal precursor, or on a nitride, was checked. As a rough test of energies, one molecule's ligand exchanges in r²SCAN+rVV10 released this share of a whole cycle's measured heat, which includes the film's condensation: 72% for Al₂O₃. RPBE has no dispersion term, so can put a state that dispersion binds, as it does a large adsorbed molecule, far too high. The methods' agreement is therefore also counted without it."], "members": [{"member": "0", "note": "Its own record lists a doubt. It lies at whichever site of one amorphous patch its own search chose, so a difference from another member can be that of their sites.", "r²SCAN+rVV10": -3.46, "HSE06-D3(BJ)": -3.46, "rev-vdW-DF2": -3.21, "RPBE": -2.64, "ωB97M-V": -3.4}, {"member": "1", "note": "It lies at whichever site of one amorphous patch its own search chose, so a difference from another member can be that of their sites.", "r²SCAN+rVV10": -0.49, "HSE06-D3(BJ)": -0.42, "rev-vdW-DF2": -0.55, "RPBE": -0.89, "ωB97M-V": -0.46}], "agreement": {"margin": 0.03, "all methods but RPBE": {"on_each_member's_sign": {"agree": 2, "disagree": 0}, "on_each_pair's_order": {"agree": 1, "disagree": 0}}, "all methods": {"on_each_member's_sign": {"agree": 2, "disagree": 0}, "on_each_pair's_order": {"agree": 1, "disagree": 0}}, "HSE06-D3(BJ) against r²SCAN+rVV10": {"on_each_member's_sign": {"agree": 2, "disagree": 0}, "on_each_pair's_order": {"agree": 1, "disagree": 0}, "mean_difference": 0.035, "mean_absolute_difference_as_percent_of_the_mean_size": 1.8, "mean_absolute_difference_in_changes_between_members_as_percent_of_their_mean_size": 2.4}, "rev-vdW-DF2 against r²SCAN+rVV10": {"on_each_member's_sign": {"agree": 2, "disagree": 0}, "on_each_pair's_order": {"agree": 1, "disagree": 0}, "mean_difference": 0.095, "mean_absolute_difference_as_percent_of_the_mean_size": 7.8, "mean_absolute_difference_in_changes_between_members_as_percent_of_their_mean_size": 10.4}, "ωB97M-V against r²SCAN+rVV10": {"on_each_member's_sign": {"agree": 2, "disagree": 0}, "on_each_pair's_order": {"agree": 1, "disagree": 0}, "mean_difference": 0.045, "mean_absolute_difference_as_percent_of_the_mean_size": 2.3, "mean_absolute_difference_in_changes_between_members_as_percent_of_their_mean_size": 1.0}, "RPBE against r²SCAN+rVV10": {"on_each_member's_sign": {"agree": 2, "disagree": 0}, "on_each_pair's_order": {"agree": 1, "disagree": 0}, "mean_difference": 0.21, "mean_absolute_difference_as_percent_of_the_mean_size": 30.9, "mean_absolute_difference_in_changes_between_members_as_percent_of_their_mean_size": 41.1}}}]}